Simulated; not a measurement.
{"formula": "TaS3", "space_group": "C2/m", "property": "a calculation that gave no result", "of": {"calculation": "a search for hops corrected by DFT", "settings": {"ion": "S", "by": "vacancy", "directions": 1}}, "method": {"name": "a search for hops corrected by DFT, for the crystal as relaxed in r²SCAN+rVV10", "program": "UPET 0.3.1, and the DFT code"}, "structure": {"cell": {"a": 20.056, "b": 3.348, "c": 15.172, "beta": 112.26}, "sites": [["Ta", "4i", 0.151, 0, 0.4506], ["Ta", "4i", 0.1512, 0, 0.951], ["Ta", "4i", 0.3276, 0, 0.7883], ["S", "4i", 0.1033, 0, 0.269], ["S", "4i", 0.1029, 0, 0.0849], ["S", "4i", 0.2741, 0, 0.592], ["S", "4i", 0.2689, 0, 0.2599], ["S", "4i", 0.2738, 0, 0.9316], ["S", "4i", 0.3804, 0, 0.1832], ["S", "4i", 0.3795, 0, 0.446], ["S", "4i", 0.4493, 0, 0.1091], ["S", "4i", 0.45, 0, 0.5889]], "relaxed_in": "r²SCAN+rVV10", "starting_structure": "a measured one from the Crystallography Open Database"}, "ground_state": {"method": "r²SCAN+rVV10", "program": "dft", "energy_above_hull_meV_per_atom": 0, "magnetic_order": "none"}, "notes_on_the_results": {"notes": ["No barrier is given for S by vacancies, since one candidate hop's saddle wasn't reached or wasn't sought, and the learned potential's rough energy halfway along it, 1.46 eV in this supercell, leaves open that this hop gives a lower path, once 0.05 eV is allowed for that energy's error. The search ran in the learned potential PET-MAD, in a supercell of 72 atoms that repeats every 10.0 Å, with the crystal's lattice held. The vacancy is neutral, since the crystal is a metal. As the potential relaxes it, without DFT, the vacancy is split, with one S between two empty sites, S7 and S9, that lie 2.09 Å apart (that S has 2 Ta at 2.38 Å and 12 S at 3.46 to 3.88 Å). It is 0.01 eV higher when split, with one S between two empty sites, S6 and S8, that lie 2.09 Å apart (that S has 2 Ta at 2.38 Å and 13 S at 3.46 to 3.89 Å); 1.26 eV higher at S4; 1.34 eV higher at S1; and 1.37 eV higher at S2. A plain vacancy at S6 or S7 or S8 or S9 isn't stable. In r²SCAN+rVV10, with the potential's correction for the cell's size, the split form on S7/S9 is the lowest, and the split form on S6/S8 is 0.02 eV higher and the split form on S7/S7 is 1.43 eV higher. Energies are counted from the vacancy's lowest form, and the potential's values, with the same correction for the cell's size, are in brackets. Those values, all of the potential's other figures below and the lengths of the hops come from structures that the potential relaxed and DFT didn't. The vacancy's hop calculated in r²SCAN+rVV10 is one from the split form on S7/S9 to the split form on S7/S7, in which 2 atoms move together, by 1.78 and 1.05 Å, with its saddle at 1.48 eV (1.73). For the form that is 0.02 eV higher, DFT's energy is that of a structure which the potential relaxed and DFT didn't. The potential's own energies, on structures that it relaxed and DFT didn't, give 1.73 eV. Taken as they stand, DFT's give a path along b at 1.48 eV, which includes −0.05 eV for the cell's size, from structures that the potential relaxed and DFT didn't. That figure is at best an upper limit, and doesn't count as a value. In the supercell the potential has 1.78 eV for the saddle that limits its own easiest path, and on the same structures, with no atom moved, a second potential, PET-OMat, has 1.57 eV."]}, "run_times": {"this_calculation": ["The learned potential PET-MAD, relaxations and nudged elastic bands for a vacancy's hops, then single points of the smaller cell in PET-OMat (71 atoms, at least 38 paths, minima and saddles relaxed again with 287 atoms): 4.1 h on 16 vCPUs (AMD EPYC).", "The learned potential PET-MAD, finite-difference Hessian to precondition DFT's steps, 4 runs (71 atoms): 41 to 52 s each on 4 vCPUs (Intel Xeon), summing to 3.2 min.", "r²SCAN+rVV10 single point, 4 runs (71 atoms, 48 k-points): 76 to 86 s each on 16 vCPUs (AMD EPYC), summing to 5.4 min.", "r²SCAN+rVV10 single point, 3 runs (71 atoms, 48 k-points): 71 s to 1.8 min each on 16 vCPUs (AMD EPYC), summing to 4.2 min.", "Together these used 69 vCPU-hours."]}}